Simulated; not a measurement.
{"formula": "WO3", "space_group": "P2_1/c", "property": "point defect", "of": {"defect": "Nb on W's site", "site": ["W", "4e", 0.4688, 0.5255, 0.7168]}, "method": {"name": "HSE06 supercell at one k-point, with the atoms relaxed from where r²SCAN left them after a search in PBEsol, and corrected for its size, with r²SCAN's changes of energy in a larger supercell of 128 atoms", "program": "VASP 6.6.1, with our DFT code for the band gap and the permittivities, and pydefect 0.10.1 for the correction", "known_error": "Only two deep acceptors' levels were checked, which were 0.06 and 0.13 eV deeper than measured; those tests had no larger supercell and no relaxation in the hybrid."}, "notes": ["Where Nb has a partly filled d or f shell, its levels are less sure, since its starting structures and spins are r²SCAN's, and a hybrid too can misplace such a shell.", "Only the nearest neighbours are listed, so longer bonds may be left out. An element's sites are numbered in the order in which the structure lists them.", "In such a compound of W, HSE06's gap may be too wide as well as too narrow, and the levels' depths err with it.", "The remaining notes are on the crystal's structure and ground state.", "The gap in r²SCAN is typically 20 to 30% too narrow, by our tests."], "caution": "Some of these results are doubtful; see the notes after them.", "values": {"host_band_gap_eV": 2.9, "stable_charges": null, "transition_levels": [{"charges": "+2/-1", "above_valence_band_eV": null, "below_conduction_band_eV": null}]}, "structure": {"cell": {"a": 7.341, "b": 7.554, "c": 10.603, "beta": 133.12}, "sites": [["W", "4e", 0.0331, 0.0301, 0.2807], ["W", "4e", 0.4688, 0.5255, 0.7168], ["O", "4e", 0.0229, 0.2406, 0.7353], ["O", "4e", 0.2134, 0.0106, 0.9951], ["O", "4e", 0.2238, 0.0355, 0.5055], ["O", "4e", 0.2787, 0.5339, 0.2787], ["O", "4e", 0.2801, 0.5336, 0.7807], ["O", "4e", 0.5026, 0.7405, 0.2206]], "relaxed_in": "r²SCAN", "starting_structure": "a measured one from the Crystallography Open Database"}, "ground_state": {"method": "r²SCAN", "program": "our DFT code", "energy_above_hull_meV_per_atom": 0, "magnetic_order": "none"}, "notes_on_the_results": {"notes": ["Charges from +3 to −1 were calculated, in a supercell of 64 atoms whose images lie 10.5 Å apart. There, at one mean-value k-point, away from Γ, VASP relaxed 104 defect structures with PBEsol, and then, with r²SCAN, the best at each charge that the defect held. A relaxation stops, often at its first step in the second functional, once it is predicted to gain under 4 meV more in the first or 8 meV in the second, and that gain is counted. One that runs out of steps may have up to 50 meV left. The size correction (after Kumagai and Oba) uses a static permittivity of 11 to over 200 by axis. Each of two sites of W had its own search through the charges. The numbers here are for the site W2, on which the defect costs least in r²SCAN, to within 0.05 eV, at a charge of +2.", "VASP then relaxed the perfect cell and six of the defect's structures in HSE06, on the same lattice. The perfect cell's atoms moved by up to 0.07 Å, which gained 0.17 eV, and the defect's structures were given the same moves beforehand. The valence-band top is the perfect cell's highest level, moved by r²SCAN's step from its k-point to the true top, and the gap of 2.9 eV is HSE06's by our DFT code. These values leave out spin–orbit coupling, which narrows the ground state's gap by 0.08 eV.", "The study in r²SCAN has these doubts. The closed shell at a charge of +1 came out unstable beside a stable open one, from whose structure it wasn't started. So a lower form or spin of it may have been missed, and its energy and levels aren't settled. The hybrid started only from its structures, so a level beside a charge of +1 isn't settled here either.", "With r²SCAN, VASP also relaxed the states that are stable or nearly so in a larger supercell, of 128 atoms whose images lie 13.0 Å apart, and corrected them likewise. That changed their energies by +0.07 eV at +2, +0.08 eV at +1, −0.06 eV at 0 and −0.01 eV at −1. HSE06 wasn't run in that cell, and its energies at those charges are given the same changes.", "As the Fermi level rises through the gap, the defect's charge seems to go from +2 to −1. (+2/−1) isn't settled, and came out 1.11 eV above the valence-band top and 1.79 eV below the conduction-band bottom. It takes more than one electron at once (negative U), and there the charge +1 lies 0.61 eV higher and 0 lies 0.38 eV higher.", "Counting from the valence-band top, the study from r²SCAN's energies, in the same gap, has (+2/−1) at 1.02 eV. Not all of that study's levels are settled.", "At a charge of −1, it has 5 O at 1.81 to 2.13 Å, where W had 5 O at 1.75 to 2.08 Å. At a charge of +2, with one unpaired electron and 92% of the atoms' spin on two O, it has 6 O at 1.85 to 2.24 Å, where W had 5 O at 1.75 to 2.08 Å, and lies 0.6 Å off the site, and one O atom has moved 1.3 Å off its site.", "At a charge of +1 it can rearrange, but the best such structure that was found misses being stable by 0.61 eV where it comes nearest: it has 6 O at 1.87 to 2.10 Å, where W had 5 O at 1.75 to 2.08 Å, and lies 0.3 Å off the site, and one O atom has moved 1.4 Å off its site.", "The defect's own relaxation in HSE06 gained 0.24 eV at +3, 0.05 eV at +2, 0.05 eV at +1, 0.51 eV at 0 and 0.01 eV at −1.", "The following capture's numbers are only for information, and aren't settled, since one of its two states isn't counted as stable. At a charge of 0 the defect can capture an electron from the conduction-band bottom, which frees 2.18 eV. The atoms then move, by 3.1 amu^½ Å in mass-weighted distance, and give 1.38 eV to phonons, so the emission peaks at 0.80 eV. Of that relaxation, 0.34 eV is the correction for the cell's size, mostly for the ions' polarisation beyond it. The motion and its forces are only those within the cell. By the forces that set off that motion, the phonons' mean energy is 58 meV, and so the Huang–Rhys factor is 24. That makes the band 0.66 eV wide at half its height in the cold, and 0.74 eV at 300 K. The two states' parabolas cross 0.12 eV up, which is the classical barrier to capture without light. Any error in HSE06's gap passes into these energies. This capture is at the level (0/−1), 0.73 eV above the valence-band top and 2.18 eV below the conduction-band bottom. That isn't among the levels above, since the state at a charge of 0 misses being stable by 0.38 eV where it comes nearest. In that state, with one unpaired electron and 65% of the atoms' spin on one O, it has 5 O at 1.79 to 2.07 Å, where W had 5 O at 1.75 to 2.08 Å.", "The levels on the other site are only for information, and are from r²SCAN's energies in the first supercell, counted from HSE06's valence-band top. On W1 it costs 0.01 eV more in mid-gap, and has (+2/−1) at 1.05 eV."]}, "run_times": {"this_property": ["Our DFT code, HSE06 single point with band energies (32 atoms, 3×3×3 k-mesh, bands at 6 k-points): 4.5 min on 16 vCPUs (AMD EPYC).", "Our DFT code, r²SCAN single point with band energies (32 atoms, 54 k-points, bands at 4 k-points): 7 s on 16 vCPUs (AMD EPYC).", "Our DFT code, r²SCAN DFPT Γ-point phonons, permittivity and Born charges with their ground state (32 atoms, 36 k-points, 36-point k-mesh for the density and further k-points of its own for the field's response): 10 s on one H100 GPU.", "Our DFT code, r²SCAN DFPT Γ-point phonons with their ground state (32 atoms, 128 k-points): 2.9 min on 16 vCPUs (AMD EPYC).", "pydefect, finite-size charge corrections, 132 runs: 2 to 6 s each on 4 vCPUs (AMD EPYC), summing to 6.1 min.", "Its runs, timed or not, include those on the perfect crystal, and the semilocal search for the defect's structures."]}}